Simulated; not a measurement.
{"formula": "WMoSeS3", "space_group": "P-6m2", "property": "piezoelectric response", "method": {"name": "r²SCAN+rVV10, from the Berry phases and stresses of strained cells, the Born charges and the vibrations at Γ, at 0 K, with the response to a field in r²SCAN", "program": "dft", "known_error": "In our tests of r²SCAN on three crystals like wurtzite, d₃₃ was 2 to 20% from the measured one, and a soft crystal's coefficients, or those whose electrons' and atoms' parts largely cancel, can be much further off."}, "notes": ["The coefficients are the independent ones of one domain, in Voigt's notation, with x along a and y in the plane of a and b. e is for a held strain, and d for a free crystal. Both change sign in the inverted crystal.", "The values leave out spin–orbit coupling."], "caution": "Some of these results are doubtful; see the notes after them.", "values": {"largest_longitudinal_e_C_per_m2": 0.09, "largest_longitudinal_d_pC_per_N": 0.5, "largest_shear_d_pC_per_N": 1.0, "size_of_hydrostatic_d_pC_per_N": 0.0, "largest_longitudinal_g_mV_m_per_N": 3.9, "largest_thickness_coupling_k2_percent": 0.0, "largest_shear_thickness_coupling_k2_percent": 0.1, "largest_clamped_film_e31f_C_per_m2": 0.11, "largest_harvesting_figure_GPa": 0.09, "e_C_per_m2": {"e22": 0.09}, "d_pC_per_N": {"d22": 0.5}, "elastic_constants_GPa": {"C11": 232, "C12": 55.8, "C13": 10.4, "C33": 48.6, "C44": 15.7}}, "structure": {"cell": {"a": 3.201, "c": 25.282}, "sites": [["W", "2g", 0, 0, 0.2455], ["Mo", "1c", "1/3", "2/3", 0], ["Mo", "1d", "1/3", "2/3", 0.5], ["Se", "2g", 0, 0, 0.433], ["S", "2g", 0, 0, 0.0612], ["S", "2h", "1/3", "2/3", 0.1841], ["S", "2h", "1/3", "2/3", 0.3069]], "relaxed_in": "r²SCAN+rVV10", "starting_structure": "a calculated one from the Alexandria database"}, "ground_state": {"method": "r²SCAN+rVV10", "program": "dft", "energy_above_hull_meV_per_atom": 10, "magnetic_order": "none"}, "notes_on_the_results": {"notes": ["The longitudinal e is largest in size along the lattice's [1 −1 0], at +0.09 C/m². Of that, +0.04 comes from the electrons with the atoms held, and +0.05 from the atoms' shifts.", "A plate's most nearly longitudinal thickness vibration has a coupling k² of under 0.1%, however the plate is cut. A shear thickness vibration's k² is up to 0.1%, with the normal along a. Its motion is along (x, y, z) = (0.00, 1.00, 0.00), with an e of 0.09 C/m² in size and a stiffness at zero field of 88.1 GPa. The static permittivity along that normal is 14.5.", "In a film that its substrate holds in the plane, the transverse coefficient e₃₁,f, which is the charge on its faces for a stretch in the plane, is up to 0.11 C/m² in size, with the film's normal along the lattice's [1 −1 0]. With that normal, e₃₁,f is −0.11 C/m² for a stretch along (x, y, z) = (0.50, 0.87, 0.00), against 0.00 for one across that. Of the −0.11, −0.05 comes from the electrons with the atoms held, and −0.06 from the atoms' shifts, which follow the vibration at 295 cm⁻¹ (62% Mo and 38% Se, by kinetic energy). The harvesting figure e₃₁,f²/ε is up to 0.09 GPa, with the normal along the lattice's [1 −1 0], where the film's relative permittivity is 14.6.", "In size, the largest longitudinal d is 0.5 pC/N, along the lattice's [1 −1 0]. The largest voltage coefficient g of a plate with electrodes on its faces, which is d over the free crystal's permittivity, both along its normal, is 3.9 mV m/N, along the lattice's [1 −1 0]. The largest shear coefficient of any cut is 1.0 pC/N in size, with the field along a, and the shear in a plane that contains the field. The crystal isn't polar, so an equal pressure on all sides gives no polarisation.", "No total e here reaches 0.1 C/m², and two programs' values can differ by 0.02 C/m², so e and the figures that follow from it are rough.", "The lowest vibration at Γ, at 18 cm⁻¹, is too near zero to tell whether the crystal would distort.", "The remaining notes are on the crystal's structure and ground state.", "The crystal's relaxation began in space group P3m1 with 12 atoms in the primitive cell, and ended within 0.03 Å of the higher symmetry of space group P-6m2.", "At its size, the gap in r²SCAN+rVV10 is typically 20 to 40% too narrow, by our tests, and can be under half the real one."]}, "run_times": {"this_property": ["r²SCAN+rVV10 finite-difference Γ-point phonons with their ground state (12 atoms, 200 k-points): 5.3 min on 16 vCPUs (Intel Xeon).", "r²SCAN DFPT permittivity and Born charges with their ground state (12 atoms, 200 k-points, further k-points of its own for the field's response): 70 s on 16 vCPUs (Intel Xeon).", "r²SCAN+rVV10 single point with Berry-phase polarisation, 3 runs (12 atoms, 392 k-points): 49 to 67 s each on 4 vCPUs (Intel Xeon), summing to 3.0 min.", "r²SCAN+rVV10 single point with Berry-phase polarisation, 2 runs (12 atoms, 392 k-points): 20 to 35 s each on 16 vCPUs (Intel Xeon).", "Together these used 2.2 vCPU-hours."]}}